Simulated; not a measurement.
{"formula": "TiTa3Ru4", "space_group": "Pmmm", "property": "electric field gradients and quadrupole couplings", "method": {"name": "r²SCAN", "program": "dft", "known_error": "In our tests on 74 crystals, none a known magnet or with a U, 83 quadrupole couplings lay typically 10% from the measured ones, but small ones can be far off, and in four salts with nearly degenerate d orbitals Fe's Mössbauer splittings were mostly 1.6 to 3 times too large."}, "notes": ["The gradients are for atoms at rest. Vzz is the tensor's principal value of largest size. A coupling is the size of eQVzz/h, for the isotope's tabulated quadrupole moment Q (Stone, IAEA, INDC(NDS)-0833, 2021). A site's number counts its element's sites in the structure's order.", "Spin–orbit coupling is left out, which can move the gradients at and beside Ta. In our tests it moved some heavy elements' by next to nothing, and Bi's in Bi₂Se₃ by over half.", "The gradients are those of the magnetic state, whose order, uneven filling of the orbitals or slight distortion can give a site a gradient or an asymmetry that the structure's symmetry forbids. Where it makes a site's atoms differ, the largest is given. An NQR line leaves out the hyperfine field of that order, which would split it.", "The remaining notes are on the crystal's structure and ground state.", "The magnetic orders were compared without spin–orbit coupling, which is strong on Ru, and can change which is lowest."], "caution": "Some of these results are doubtful; see the notes after them.", "structure": {"cell": {"a": 3.091, "b": 4.458, "c": 8.952}, "sites": [["Ti", "1a", 0, 0, 0], ["Ta", "1c", 0, 0, 0.5], ["Ta", "2r", 0, 0.5, 0.25], ["Ru", "1f", 0.5, 0.5, 0], ["Ru", "1h", 0.5, 0.5, 0.5], ["Ru", "2s", 0.5, 0, 0.2398]], "relaxed_in": "r²SCAN", "starting_structure": "a calculated one from the Alexandria database"}, "values": {"sites": {"Ti": {"Vzz_1e21_V_per_m2": -0.63, "asymmetry": 0.2, "Vzz_axis": "along c", "isotope": "49Ti", "quadrupole_coupling_size_MHz": 3.77, "highest_NQR_line_MHz": 0.805}, "Ta1": {"Vzz_1e21_V_per_m2": 2.49, "asymmetry": 0.79, "isotope": "181Ta", "quadrupole_coupling_size_MHz": 191, "highest_NQR_line_MHz": 38.2}, "Ta2": {"Vzz_1e21_V_per_m2": -1.86, "asymmetry": 0.15, "isotope": "181Ta", "quadrupole_coupling_size_MHz": 142, "highest_NQR_line_MHz": 30.4}, "Ru1": {"Vzz_1e21_V_per_m2": 1.27, "asymmetry": 0.09, "isotope": "101Ru", "quadrupole_coupling_size_MHz": 14.1, "highest_NQR_line_MHz": 4.22}, "Ru2": {"Vzz_1e21_V_per_m2": -1.54, "asymmetry": 0.13, "isotope": "101Ru", "quadrupole_coupling_size_MHz": 17.2, "highest_NQR_line_MHz": 5.13}, "Ru3": {"Vzz_1e21_V_per_m2": 0.71, "asymmetry": 0.32, "isotope": "101Ru", "quadrupole_coupling_size_MHz": 7.92, "highest_NQR_line_MHz": 2.33}}}, "ground_state": {"method": "r²SCAN", "program": "dft", "energy_above_hull_meV_per_atom": 69, "magnetic_order": "ferromagnetic"}, "notes_on_the_results": {"notes": ["At Ta1, Ta2, Ru1, Ru2 and Ru3, a coarser mesh of k-points may change the gradient by up to a quarter, or by 0.04 × 10²¹ V/m² where it is small.", "The remaining notes are on the crystal's structure and ground state.", "DFT often gives a metal weak moments that the real one lacks, so this one's may not be real."]}, "run_times": {"this_property": ["r²SCAN single point with electric field gradients, 2 runs (8 atoms, spin-polarised): 71 s (1,400 k-points) and 2.1 min (3,276 k-points) on 16 vCPUs (AMD EPYC)."]}}